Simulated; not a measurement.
{"formula": "Ti2PtSi2", "space_group": "C2/m", "property": "optical response and colour of a metal", "method": {"name": "r²SCAN", "program": "dft", "known_error": "In our tests on 21 metals, its reflectance near 633 nm missed the measured one by 4 percentage points in the median, but by 19 to 28 in copper, TiN and AuAl₂, and in an earlier test by 38 in VN."}, "notes": ["The spectrum is that of independent particles, without local fields or spin–orbit coupling. The free electrons' damping isn't calculated, but taken as 0.1 eV. The transitions between bands are smeared by 0.1 eV, and their lifetimes, which would smooth peaks and dips, are left out.", "A reflectance is a flat surface's at normal incidence, and the colour is that of its mirror reflection in daylight. They and ε are means over polarisations. The film is free-standing and has that mean ε, and the sunlight is AM1.5G. The sphere is far smaller than the wavelength, and a value for a range is a mean over photon energy.", "The lowest plasmon is taken as the first energy at which ε₁ rises through zero with an ε₂ under 2, or under 5 if that zero is sharp. The strongest peak of energy loss can lie far higher. Over 8 eV ε₁ often grazes zero, so the plasmon can be many eV wide, and another zero could have counted. Its energy hasn't been tested against measurement."], "values": {"unscreened_plasma_energy_of_free_electrons_eV": 2.5, "least_unscreened_plasma_energy_over_polarisations_eV": 2.31, "polarisation_of_plasmon_and_onset": "in the direction in which the crystal conducts best", "lowest_plasmon_eV": 19.12, "interband_onset_eV": null, "reflectance_percent": {"450 nm": 47, "550 nm": 50, "633 nm": 53, "650 nm": 53}, "permittivity_at_633_nm": {"ε1": 2.6, "ε2": 21}, "interband_ε2": {"0.5 eV": 55, "0.75 eV": 43, "1 eV": 36, "1.25 eV": 35, "1.5 eV": 24, "2 eV": 21, "3 eV": 14, "5 eV": 11}, "colour_CIELAB": {"L*": 76, "a*": 1, "b*": 3, "C*": 3}, "sunlight_absorbed_by_an_opaque_piece_percent": 45, "daylight_through_a_10_nm_film_percent": 24, "width_of_hyperbolic_range_eV": 0.0, "absorption_of_a_small_sphere_in_water_um2_per_um3": {"400 to 700 nm": 14, "700 to 1350 nm": 4.9}, "mean_interband_ε2_from_800_to_2500_nm": 38}, "structure": {"cell": {"a": 9.886, "b": 3.81, "c": 9.062, "beta": 117.8}, "sites": [["Ti", "4i", 0.0176, 0, 0.1865], ["Ti", "4i", 0.1878, 0, 0.5989], ["Pt", "4i", 0.2887, 0, 0.1474], ["Si", "4i", 0.3697, 0, 0.9293], ["Si", "4i", 0.4641, 0, 0.6103]], "relaxed_in": "r²SCAN", "starting_structure": "a guess, made by putting other elements into a known structure and scaling its cell"}, "ground_state": {"method": "r²SCAN", "program": "dft", "energy_above_hull_meV_per_atom": 86, "magnetic_order": "none"}, "notes_on_the_results": {"notes": ["The free electrons' plasma energy is 2.50 eV (2.7 at 21° from c, 2.5 along b and 2.3 at 49° from a). The plasmon is given for light polarised in the direction in which the crystal conducts best. That polarisation's ε₁ first rises through zero at 1.47 eV, but with an ε₂ of 19 that is too damped to count as a plasmon. The lowest zero that is sharp, or has little loss, is the plasmon at 19.12 eV.", "For light polarised in the direction in which the crystal conducts best, the ε₂ of the transitions between bands is already over 1 at 0.3 eV, the lowest energy that is looked at, so no onset is given. A clear window, in which it stays under 1 just above the plasmon, is looked for only where the plasmon lies under 5 eV.", "At 633 nm, by axis, ε is −0.36 + 19i perpendicular to the bc plane, 3.6 + 21i along c and 4.7 + 24i along b.", "The absorption of a small sphere of it in water has no strong, clear peak between 0.5 and 5 eV, but rises to 39 μm² per μm³ by 5 eV. The sphere's plasmon needs ε₁ near −3.5 and a small ε₂.", "From 0.33 eV to 1.83 eV, ε₁ is negative for one polarisation and positive for another, and that is the widest of several such stretches. But to count as hyperbolic it has to be larger in size than ε₂ in both, and no such range is 0.05 eV wide. Within that stretch it comes nearest at 0.51 eV, where ε is −21 + 68i at 13° from c and 20 + 62i at 14° from a.", "The remaining notes are on the crystal's structure and ground state.", "Another structure of this formula, one from Alexandria in space group P4/mbm, lies 65 meV per atom below the crystal."]}, "run_times": {"this_property": ["r²SCAN single point with independent-particle optics (10 atoms, 432 k-points, 216-point k-mesh for the optics, 128 bands, k·p interpolation between the k-points): 22 s on 16 vCPUs (AMD EPYC)."]}}